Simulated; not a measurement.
{"formula": "ScPd2Ga2", "space_group": "Pmmn", "property": "plasma frequency and Fermi velocity", "method": {"name": "r²SCAN", "program": "The DFT code and BoltzTraP2 26.3.1", "known_error": "In our tests on 28 metals, its plasma frequencies missed the measured ones by 13% in the median and were mostly too high, most of all in the magnets Fe and FeSn, at 1.7 and 2.6 times the measured."}, "notes": ["BoltzTraP2 interpolated the bands from 1441 irreducible k-points. The sums over the Fermi surface are at 300 K, without spin–orbit coupling. The plasma frequency is Drude's, unscreened. All electrons are taken to have one mean free path λ, which isn't calculated. Correlations that make electrons heavier are left out."], "values": {"plasma_frequency_eV": 4.64, "rms_fermi_velocity_1e5_m_per_s": 5.19, "resistivity_times_mean_free_path_1e-16_ohm_m2": 12.4, "lowest_plasma_frequency_eV": 3.71, "highest_plasma_frequency_eV": 5.1, "resistivity_times_mean_free_path_along_best_axis_1e-16_ohm_m2": 10.4, "resistivity_times_mean_free_path_along_worst_axis_1e-16_ohm_m2": 19.3}, "structure": {"origin_choice": 2, "cell": {"a": 3.335, "b": 4.33, "c": 11.546}, "sites": [["Sc", "2a", 0.25, 0.25, 0.2488], ["Pd", "2a", 0.25, 0.25, 0.6468], ["Pd", "2b", 0.25, 0.75, 0.9697], ["Ga", "2a", 0.25, 0.25, 0.8614], ["Ga", "2b", 0.25, 0.75, 0.5249]], "relaxed_in": "r²SCAN", "starting_structure": "a calculated one from the Alexandria database"}, "ground_state": {"method": "r²SCAN", "program": "dft", "energy_above_hull_meV_per_atom": 87, "magnetic_order": "none"}, "notes_on_the_results": {"notes": ["The plasma frequency is 5.10 eV along a, 4.97 along b and 3.71 along c, with a root mean square of 4.64. On their own k-mesh, these sums have 0.51 states per eV and atom at the Fermi level.", "The resistivity times λ is 10.4 × 10⁻¹⁶ Ω m² along a, 10.7 along b and 19.3 along c, with a harmonic mean of 12.4."]}, "run_times": {"this_property": ["r²SCAN single point with band energies, 8 runs (10 atoms, 288 k-points): from 6 s (bands at 88 k-points) to 33 s (bands at 320 k-points) on 16 vCPUs, summing to 2.5 min.", "BoltzTraP2, band interpolation and Boltzmann transport, 4 runs (10 atoms, 8 bands): from 4 s (88 irreducible k-points) to 12 s (1,441 irreducible k-points) on 4 vCPUs (Intel Xeon), summing to 27 s.", "Together these used 43 vCPU-minutes."]}}